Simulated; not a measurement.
{"formula": "SnGeI4", "space_group": "P2/m", "property": "band gap", "method": {"name": "HSE06, without phonons or spin–orbit coupling, but for the values that name the coupling", "program": "dft", "known_error": "In our tests on 31 oxides and halides of Zn, Cd, Ga, In, Ge, Sn or Sb, HSE06's gap was nearly always narrower than the measured one, by 0.55 eV on average."}, "notes": ["HSE06's band edges were sought on its k-mesh, at points where the ground state's bands lie at or near their edges, and where its own levels pointed to a narrower gap. So a place that symmetry doesn't fix is usually taken from those bands, and is only rough.", "The change that spin–orbit coupling makes to the gap is from HSE06 made self-consistent with it.", "Coordinates of k are in the reciprocal axes of the conventional cell."], "structure": {"cell": {"a": 6.951, "b": 4.331, "c": 7.587, "beta": 89.6}, "sites": [["Sn", "1a", 0, 0, 0], ["Ge", "1f", 0, 0.5, 0.5], ["I", "2m", 0.2524, 0, 0.6521], ["I", "2n", 0.2653, 0.5, 0.1817]], "relaxed_in": "r²SCAN+rVV10", "starting_structure": "a calculated one from the Alexandria database"}, "values": {"band_gap_eV": 2.34, "gap_type": "indirect", "valence_top_at": "near k = (0.17, 0, 0.4)", "conduction_bottom_at": "zone-boundary point k = (0.5, 0, 0)", "least_direct_gap_eV": 2.43, "least_direct_gap_at": "zone-boundary point k = (0.5, 0, 0)", "band_gap_with_spin_orbit_eV": 2.19, "least_direct_gap_with_spin_orbit_eV": 2.25}, "ground_state": {"method": "r²SCAN+rVV10", "program": "dft", "energy_above_hull_meV_per_atom": 7, "band_gap_eV": 1.96, "band_gap_with_spin_orbit_eV": 1.82, "magnetic_order": "none"}, "run_times": {"this_property": ["HSE06 single point with band energies, 2 runs (6 atoms): 12 s (18 k-points, bands at 3 k-points) and 25 s (48 k-points, bands at 9 k-points) on 16 vCPUs (Intel Xeon).", "HSE06+SOC single point with band energies (6 atoms, 18 k-points, bands at 3 k-points): 64 s on 16 vCPUs (Intel Xeon).", "Together these used 27 vCPU-minutes."]}}